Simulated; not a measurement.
{"formula": "Zr3TeBr7", "space_group": "P3m1", "property": "electric field gradients and quadrupole couplings", "method": {"name": "r²SCAN+rVV10", "program": "dft", "known_error": "In our tests on 74 crystals, none a known magnet or with a U, 83 quadrupole couplings lay typically 10% from the measured ones, but small ones can be far off, and in four salts with nearly degenerate d orbitals Fe's Mössbauer splittings were mostly 1.6 to 3 times too large."}, "notes": ["The gradients are for atoms at rest. Vzz is the tensor's principal value of largest size. A coupling is the size of eQVzz/h, for the isotope's tabulated quadrupole moment Q (Stone, IAEA, INDC(NDS)-0833, 2021). A site's number counts its element's sites in the structure's order.", "Spin–orbit coupling is left out, which can move the gradients at and beside Te. In our tests it moved some heavy elements' by next to nothing, and Bi's in Bi₂Se₃ by over half.", "The remaining notes are on the crystal's structure and ground state.", "Without a U, the gap in r²SCAN+rVV10 of a compound with moments on an open d shell can be several times too narrow.", "r²SCAN+rVV10 can choose the wrong magnetic order, or give one to a crystal that really has none."], "caution": "The crystal's structure or ground state is in some doubt; see the notes after the results.", "structure": {"cell": {"a": 7.579, "c": 6.681}, "sites": [["Zr", "3d", 0.1488, 0.8512, 0], ["Te", "1a", 0, 0, 0.304], ["Br", "1b", "1/3", "2/3", 0.7669], ["Br", "3d", 0.4987, 0.5013, 0.2181], ["Br", "3d", 0.8313, 0.1687, 0.7501]], "relaxed_in": "r²SCAN+rVV10", "starting_structure": "a calculated one from the Alexandria database"}, "values": {"sites": {"Zr": {"Vzz_1e21_V_per_m2": -3.88, "asymmetry": 0.03, "isotope": "91Zr", "quadrupole_coupling_size_MHz": 16.5, "highest_NQR_line_MHz": 4.96}, "Te": {"Vzz_1e21_V_per_m2": 2.17, "asymmetry": 0.02}, "Br1": {"Vzz_1e21_V_per_m2": -3.13, "asymmetry": 0.1, "Vzz_axis": "along c", "isotope": "79Br", "quadrupole_coupling_size_MHz": 23.3, "highest_NQR_line_MHz": 11.7}, "Br2": {"Vzz_1e21_V_per_m2": -13.5, "asymmetry": 0.66, "Vzz_axis": "at 89° to its shortest bond (to Zr)", "isotope": "79Br", "quadrupole_coupling_size_MHz": 101, "highest_NQR_line_MHz": 53.8}, "Br3": {"Vzz_1e21_V_per_m2": -11.9, "asymmetry": 0.23, "isotope": "79Br", "quadrupole_coupling_size_MHz": 89.1, "highest_NQR_line_MHz": 44.9}}}, "ground_state": {"method": "r²SCAN+rVV10", "program": "dft", "energy_above_hull_meV_per_atom": 3, "magnetic_order": "antiferromagnetic", "kind_of_order_is_decided_in_this_method": false}, "notes_on_the_results": {"notes": ["By Löwdin's projections, Br1's p orbital along the axis of Vzz holds 1.82 electrons, and the two across it 1.78 each on average; Br2's p orbital along the axis of Vzz holds 1.87 electrons, and the two across it 1.75 each on average; Br3's p orbital along the axis of Vzz holds 1.84 electrons, and the two across it 1.73 each on average. These counts move charge from anions to cations, so they compare only between sites with like neighbours, and to about 0.03 electron. In our tests an imbalance of under 0.2 electron followed the gradient poorly.", "The gradients are those of the magnetic state, whose order, uneven filling of the orbitals or slight distortion can give a site a gradient or an asymmetry that the structure's symmetry forbids. Where it makes a site's atoms differ, the largest is given. Vzz runs from −3.88 to −3.75 at Zr. An NQR line leaves out the hyperfine field of that order, which would split it.", "The remaining notes are on the crystal's structure and ground state.", "The magnetic order is undecided, since the lowest states are too close to rank with confidence.", "The gap depends on the order: in r²SCAN+rVV10 and on the same k-points, another state, with a net moment of 3.0 μB per formula unit, has a gap that is 0.06 eV narrower.", "In its magnetic order, a distortion shifts atoms by up to 0.01 Å, which is averaged out in the structure that is given."]}, "run_times": {"this_property": ["r²SCAN+rVV10 single point with electric field gradients (22 atoms, 72 k-points, spin-polarised): 2.6 min on 16 vCPUs (Intel Xeon).", "r²SCAN+rVV10 single point (22 atoms, 72 k-points, spin-polarised): 2.0 min on 16 vCPUs (Intel Xeon).", "Together these used 75 vCPU-minutes."]}}